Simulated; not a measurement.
{"formula": "MgSc2O4", "space_group": "Fd-3m", "property": "orbital make-up of the electronic states", "method": {"name": "r²SCAN, with Löwdin's projections of the states", "program": "our DFT code", "known_error": "In our tests on 61 crystals, our DFT code and VASP agreed within 0.05 eV on a centre and 1 point on a share nine times in ten, but another choice of orbitals often changes a share by 10 to 60% of itself, and typically moves a centre by 0.1 eV, or by 0.3 for an early metal's d and 0.7 for a metal's p."}, "notes": ["Our DFT code projects the states on free atoms' orbitals, made orthogonal by Löwdin's method, and our own script averages over energy, so counts and shares are approximate.", "A shell's centre is the mean energy of the middle 80% of its filled states, over all its element's atoms, and its marks are the means around their 10% and 90% points. Its count includes its share of the bonds, so a formally empty shell has one too.", "What a shell has below the lowest energy that is counted, as in the 2s bands of N, O and F, is left out, so its count can be short.", "Energies are from the valence-band top, and states are counted down to −12 eV. A shell may have gaps between its marks, so its centre is a mean and needn't be a level. Weight in a distant band can pull a mark far out, and the centre too.", "The shares of the highest filled and the lowest empty state are means over any states that are degenerate with them. Those within 0.3 eV can differ, since a flatter band nearby can outweigh that state.", "The rest of the states lies in shells that aren't named, such as most elements' outer s, or in no orbital, as between the atoms. Most metals' empty p shells aren't projected on, so their neighbours' counts and shares take in part of that weight.", "The d shell of Sc is wide enough to take in part of the neighbours' states, so its weight in the filled states can be too high.", "The remaining notes are on the crystal's structure and ground state.", "The gap in r²SCAN is typically 20 to 30% too narrow, by our tests."], "structure": {"origin_choice": 2, "cell": {"a": 8.746}, "sites": [["Mg", "8a", 0.125, 0.125, 0.125], ["Sc", "16d", 0.5, 0.5, 0.5], ["O", "32e", 0.2588, 0.2588, 0.2588]], "relaxed_in": "r²SCAN", "starting_structure": "a calculated one from the Alexandria database"}, "values": {"filled_shells": {"Sc 3d": {"electrons_per_atom": 1.2, "centre_eV": -2.05, "lower_mark_eV": -3.2, "upper_mark_eV": -1.0}, "O 2p": {"electrons_per_atom": 5.1, "centre_eV": -1.58, "lower_mark_eV": -2.9, "upper_mark_eV": -0.4}}, "shares_within_0.3_eV_of_the_valence_band_top_percent": {"O 2p": 96, "Sc 3d": 2, "the rest": 2}, "shares_within_0.3_eV_of_the_conduction_band_bottom_percent": {"Sc 3d": 94, "O 2p": 5, "the rest": 1}, "shares_of_the_highest_filled_state_percent": {"O 2p": 98, "the rest": 2}, "shares_of_the_lowest_empty_state_percent": {"Sc 3d": 96, "O 2p": 3, "the rest": 1}}, "ground_state": {"method": "r²SCAN", "program": "our DFT code", "energy_above_hull_meV_per_atom": 45, "magnetic_order": "none"}, "run_times": {"this_property": ["Our DFT code, r²SCAN single point with density of states (14 atoms, 5×5×5 k-mesh, 11×11×11 k-mesh for the density of states): 5 s on 16 vCPUs (AMD EPYC)."]}}